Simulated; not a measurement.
{"formula": "Ag3SbF8", "space_group": "C222", "property": "spin–orbit splittings at the band edges", "method": {"name": "r²SCAN with spin–orbit coupling", "program": "dft", "known_error": "In our tests on 11 semiconductors with no atom heavier than tellurium, r²SCAN's split-off energies were typically 5% under the measured ones (in Carrier and Wei, arXiv:cond-mat/0403409), while its gaps are usually too narrow, and its spin splittings have had only one test against measurement (Sakano et al., arXiv:1205.3005)."}, "notes": ["The bands, and so the gap, were made self-consistent with spin–orbit coupling, with no atom moved.", "Coordinates of k are in the reciprocal axes of the conventional cell.", "The remaining notes are on the crystal's structure and ground state.", "r²SCAN+rVV10 puts Cu's and Ag's filled d levels too high, so such a compound's gap is typically 1 to 2 eV too narrow, and can close."], "caution": "The crystal's structure or ground state is in some doubt; see the notes after the results.", "structure": {"cell": {"a": 5.706, "b": 7.759, "c": 8.963}, "sites": [["Ag", "2a", 0, 0, 0], ["Ag", "4k", 0.25, 0.25, 0.8007], ["Sb", "2d", 0, 0, 0.5], ["F", "4g", 0, 0.2712, 0], ["F", "4h", 0, 0.2425, 0.5], ["F", "8l", 0.2308, -0.0045, 0.6535]], "relaxed_in": "r²SCAN+rVV10", "starting_structure": "a calculated one from the Alexandria database"}, "values": {"r²SCAN_gap_without_the_coupling_eV": 1.63, "r²SCAN_gap_with_the_coupling_eV": 1.58, "valence_top_at": "near k = (0, 0.5, 0)", "conduction_bottom_at": "Γ", "valence_spin_splitting_meV": 15, "conduction_spin_splitting_meV": 0, "conduction_spin_splitting_coefficient_α_eV_Å": "under 0.05"}, "ground_state": {"method": "r²SCAN+rVV10", "program": "dft", "energy_above_hull_meV_per_atom": 129, "magnetic_order": "none"}, "notes_on_the_results": {"notes": ["Without the coupling, neither edge is a threefold level that lies clear of the other bands, so no split-off energy is given.", "Spins at the valence edge: the band's two branches lie 15 meV apart, with their spins along [0 1 0]. The edge is a valley away from the k-points at which time reversal makes them meet, so it has no linear coefficient. Of such points the band comes nearest to the edge at Γ, 7.1 meV lower, near which its branches part by 2αk, with α of 0.13 eV Å along [1 0 0] and next to nothing across it.", "Spins at the conduction edge: the band's two branches lie within 1 meV of each other. Near Γ they have no splitting that is linear in k, or one with a coefficient under 0.05 eV Å. The fit gives about 0.005, which is too small to be resolved here.", "The remaining notes are on the crystal's structure and ground state.", "The crystal's relaxation moved far from the starting structure.", "The crystal's strongest bonds, judged by their lengths, formed layers before its relaxation, and now form a three-dimensional network."]}, "run_times": {"this_property": ["r²SCAN single point, 2 runs (12 atoms): 10 s (48 k-points) and 23 s (240 k-points) on 4 vCPUs (AMD EPYC).", "r²SCAN single point with band energies, 2 runs (12 atoms, 48 k-points): 12 s (bands at 20 k-points) and 20 s (bands at 70 k-points) on 4 vCPUs (AMD EPYC).", "r²SCAN+SOC single point with band energies (12 atoms, 48 k-points, with a search for the band edges over many further k-points): 32 s on 16 vCPUs (AMD EPYC).", "Together these used 13 vCPU-minutes."]}}